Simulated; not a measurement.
{"formula": "AgCd2PuO6", "space_group": "R3", "property": "band gap", "method": {"name": "HSE06, without phonons or spin–orbit coupling", "program": "dft", "known_error": "We have no test on such magnets, and in our tests on four magnetic dioxides of actinides HSE06 missed the measured gap by 0.3 eV on average."}, "notes": ["Whether the gap is direct is judged in the zone of the magnetic cell, which is twice as large as the crystal's primitive cell and folds its bands.", "Spin–orbit coupling, which is left out, splits a partly filled f shell, and may change this gap markedly.", "The remaining notes are on the crystal's structure and ground state.", "A partly filled 5f shell has several states in r²SCAN, and a calculation can end in one that is up to 0.1 eV per atom above the lowest, with another gap and another ranking of the magnetic orders.", "r²SCAN puts the filled 5f levels of plutonium too high and the empty ones too low, so the real gap may be much wider than r²SCAN's, as it was by 1.5 to 2 eV in our tests of three dioxides.", "r²SCAN can choose the wrong magnetic order, or give one to a crystal that really has none."], "caution": "The crystal's structure or ground state is in some doubt; see the notes after the results.", "structure": {"cell": {"a": 5.673, "c": 15.059}, "sites": [["Ag", "3a", 0, 0, 0], ["Cd", "3a", 0, 0, 0.2089], ["Cd", "3a", 0, 0, 0.7223], ["Pu", "3a", 0, 0, 0.5119], ["O", "9b", 0.007, 0.7239, 0.595], ["O", "9b", 0.0436, 0.3525, 0.1064]], "relaxed_in": "r²SCAN", "starting_structure": "a calculated one from the Alexandria database"}, "values": {"band_gap_eV": 1.69, "gap_type": "indirect", "least_direct_gap_eV": 1.91, "band_gap_with_spin_orbit_eV": null}, "ground_state": {"method": "r²SCAN", "program": "dft", "energy_above_hull_meV_per_atom": 56, "band_gap_eV": 0.85, "band_gap_with_spin_orbit_eV": 0.81, "magnetic_order": "antiferromagnetic"}, "notes_on_the_results": {"notes": ["HSE06 with spin–orbit coupling isn't set up here for magnets. The change that the coupling makes in r²SCAN would leave a gap of 1.65 eV, but what it does to this partly filled shell there needn't hold in HSE06.", "The remaining notes are on the crystal's structure and ground state.", "The ground state's moments on plutonium are the spins alone, without the orbital moments that spin–orbit coupling brings. The real moments on plutonium, and their order, may be quite different, or they may vanish."]}, "run_times": {"this_property": ["HSE06 single point with band energies, 2 runs (20 atoms, 32 k-points, bands at 1 k-point, spin-polarised): 4.2 to 4.5 min each on 16 vCPUs.", "PBEsol+U single point, 2 runs (20 atoms, 16 k-points, spin-polarised): 25 to 28 s each on 4 vCPUs (Intel Xeon).", "PBEsol+U search for the lowest filling of the orbitals (20 atoms, 16 k-points, spin-polarised, light settings): 30 s on 4 vCPUs (Intel Xeon).", "Together these used 2.4 vCPU-hours."]}}